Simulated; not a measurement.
{"formula": "GeSiS3", "space_group": "P2_1/c", "property": "point defect", "of": {"defect": "Ga on Ge's site"}, "method": {"name": "r²SCAN+rVV10 supercell at one k-point, searched from several starting structures in PBEsol, corrected for its size, and set against HSE06's band edges", "program": "VASP 6.6.1, with our DFT code for the band edges and the permittivity, and pydefect 0.10.1 for the correction", "known_error": "Twenty donors' levels were 0.15 eV from measured ones on average, but the seven deeper than 0.1 eV were 0.4 off and the worst 1.4; formation energies were 0.5 eV off for Schottky and Frenkel pairs, nearly all in halides, and a like calculation of neutral oxygen vacancies was 0.8 eV off."}, "notes": ["Charges from +1 to −1 were calculated, in a supercell of 60 atoms whose images lie 10.5 Å apart. There, at one mean-value k-point, away from Γ, VASP relaxed ten defect structures with PBEsol, and then, with r²SCAN+rVV10, the best at each charge that the defect held. A relaxation stops, often at its first step in the second functional, once it is predicted to gain under 4 meV more in the first or 8 meV in the second, and that gain is counted. One that runs out of steps may have up to 50 meV left. The size correction (after Kumagai and Oba) uses a static permittivity of 5.9 to 14.5 by axis.", "The remaining notes are on the crystal's structure and ground state.", "The gap in r²SCAN+rVV10 is typically 20 to 30% too narrow, by our tests."], "caution": "Some of these results are doubtful; see the notes after them.", "structure": {"cell": {"a": 7.05, "b": 10.491, "c": 6.562, "beta": 107.14}, "sites": [["Ge", "4e", 0.1244, 0.0429, 0.2774], ["Si", "4e", 0.3083, 0.7245, 0.4861], ["S", "4e", 0.0492, 0.664, 0.9], ["S", "4e", 0.2169, 0.5296, 0.4398], ["S", "4e", 0.5084, 0.7355, 0.8039]], "relaxed_in": "r²SCAN+rVV10", "starting_structure": "a calculated one from the Alexandria database"}, "values": {"host_band_gap_eV": 2.9, "stable_charges": [1, 0, -1], "transition_levels": [{"charges": "+1/0", "above_valence_band_eV": 1.12, "below_conduction_band_eV": 1.78}, {"charges": "0/-1", "above_valence_band_eV": 1.39, "below_conduction_band_eV": 1.51}], "formation_energy_with_fermi_level_at_valence_band_top_eV": {"+1": 0.17, "0": 1.28, "-1": 2.67}, "formation_energy_with_fermi_level_in_mid_gap_eV": 1.22, "growth_for_these_energies": {"favours_the_defect": "most", "chemical_potentials_from_elements_at_0_K_eV": {"Ga": -1.14, "Ge": 0.0}, "in_equilibrium_with": ["the phases into which the crystal would decompose, in its place", "elemental Ge", "solid SiS₂ from the Materials Project", "solid GeSiS₄ from Alexandria", "solid Ga₂S₃ from the Materials Project"]}, "unpaired_electrons": {"+1": 0, "0": 1, "-1": 0}, "capture_of_a_carrier": {"charge_before": 0, "captures": "electron", "zero_phonon_line_eV": 1.51, "relaxation_energy_eV": 0.79, "mean_phonon_energy_meV": 29, "huang_rhys_factor": 27.5, "classical_barrier_to_nonradiative_capture_eV": 0.16, "emission_peak_if_radiative_eV": 0.72, "emission_width_at_300_K_eV": 0.5}}, "ground_state": {"method": "r²SCAN+rVV10", "program": "our DFT code", "energy_above_hull_meV_per_atom": 26, "magnetic_order": "none"}, "notes_on_the_results": {"notes": ["Aligned by the mean electrostatic potential, HSE06's valence-band top lies 0.27 eV below r²SCAN+rVV10's, and its conduction-band bottom 0.30 eV above r²SCAN+rVV10's, whose gap is 2.33 eV with the supercell's settings. Unless it is said below, a deep level stays put while those edges move, so its depth changes by that edge's shift.", "At a charge of −1, it has 4 S at 2.68 to 3.03 Å, where Ge had 4 S at 2.41 to 3.02 Å, and lies 0.3 Å off the site. At a charge of 0, with one unpaired electron and 52% of the atoms' spin on one Ga, it has 3 S at 2.38 to 2.53 Å, where Ge had 3 S at 2.41 to 2.60 Å. At a charge of +1, it has 4 S at 2.25 to 2.50 Å, where Ge had 3 S at 2.41 to 2.60 Å, and lies 1.0 Å off the site.", "These energies put the crystal 26 meV per atom above its competing phases of other formulas, which is within the functional's error, so it is taken as level with them, which narrows the chemical potentials' range or fixes them.", "At a charge of 0 the defect can capture an electron from the conduction-band bottom, which frees 1.51 eV. The atoms then move, by 5.6 amu^½ Å in mass-weighted distance, and give 0.79 eV to phonons, so the emission peaks at 0.72 eV. Of that relaxation, 0.14 eV is the correction for the cell's size, mostly for the ions' polarisation beyond it. The motion and its forces are only those within the cell. By the forces that set off that motion, the phonons' mean energy is 29 meV, and so the Huang–Rhys factor is 28. That makes the band 0.35 eV wide at half its height in the cold, and 0.50 eV at 300 K. The two states' parabolas cross 0.16 eV up, which is the classical barrier to capture without light. Any error in HSE06's gap passes into these energies. Stiff modes rule the phonons' mean energy, so the Huang–Rhys factor is a lower bound. In our tests in GaN, this method's emission peaks were 0.15 to 0.9 eV too low.", "With the Fermi level less than 0.23 eV below the conduction-band bottom its energy is below zero, so it would form until it had pushed the Fermi level back.", "Only the nearest neighbours are listed, so longer bonds may be left out. HSE06 often makes so wide a gap too narrow, by a few tenths of an eV or, in the widest, by over 2 eV, so levels may lie further from one edge or both than is given, and one just inside the true gap may be missed. The edges' error also passes into the formation energies of charged states, and of those with a shallow or localised carrier."]}, "run_times": {"this_property": ["Our DFT code, r²SCAN single point, 2 runs (20 atoms): 10 s (24 k-points) and 17 s (90 k-points) on 4 vCPUs (Intel Xeon 6975P-C).", "Our DFT code, r²SCAN single point with band energies, 3 runs (20 atoms, 24 k-points): from 11 s (bands at 17 k-points) to 36 s (bands at 78 k-points) on 4 vCPUs, summing to 65 s.", "Our DFT code, r²SCAN single point with band energies (20 atoms, 48 k-points, bands at 4 k-points): 3 s on one H100 GPU.", "Our DFT code, HSE06 single point with band energies (20 atoms, 24 k-points, bands at 2 k-points): 3.9 min on 16 vCPUs (AMD EPYC).", "Our DFT code, r²SCAN DFPT Γ-point phonons, permittivity and Born charges with their ground state (20 atoms, 32 k-points, further k-points of its own for the field's response): 2.5 min on 4 vCPUs (AMD EPYC 9R45).", "pydefect, finite-size charge corrections, 11 runs: 2 to 3 s each on 4 vCPUs (AMD EPYC), summing to 29 s.", "Its runs, timed or not, include those on the perfect crystal, and any on an element, but not those behind its hull of competing phases."]}}